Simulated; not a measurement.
{"formula": "NaCaFeAmO6", "space_group": "F-43m", "property": "band gap", "method": {"name": "HSE06, without phonons or spin–orbit coupling", "program": "our DFT code", "known_error": "We have no test on such magnets, and in our tests on four magnetic dioxides of actinides HSE06 missed the measured gap by 0.3 eV on average."}, "notes": ["The least direct gap is taken within one spin.", "With americium this gap may depend on the code: in our one test, of its diiodide, VASP's was 0.4 eV narrower than our DFT code's.", "HSE06 can hold up moments and open a false gap in a compound that is really a metal, as many with one d electron or a mixed valence are.", "Spin–orbit coupling, which is left out, splits a partly filled f shell, and may change this gap markedly.", "The remaining notes are on the crystal's structure and ground state.", "Nearly all the compounds of Am from which the hull is built are copies of like elements' compounds, so a missing competing phase is likelier than usual.", "A partly filled 5f shell has several states in r²SCAN, and a calculation can end in one that is up to 0.1 eV per atom above the lowest, with another gap and another ranking of the magnetic orders. In our tests against measurement, r²SCAN bound trivalent americium too weakly, by about 0.8 eV for each Am atom, and tetravalent by 0.4. So it can make americium divalent where it really isn't.", "The ground state's moments on americium are the spins alone, without the orbital moments that spin–orbit coupling brings. In trivalent americium, the usual kind, the orbital moment cancels the spin, so americium may really have no moment.", "r²SCAN puts the filled 5f levels of americium too high and the empty ones too low, so the real gap may be much wider than r²SCAN's, as it was by 1.5 to 2 eV in our tests of three dioxides.", "r²SCAN+U can choose the wrong magnetic order, or give one to a crystal that really has none."], "caution": "The crystal's structure or ground state is in some doubt; see the notes after the results.", "structure": {"cell": {"a": 8}, "sites": [["Na", "4a", 0, 0, 0], ["Ca", "4b", 0.5, 0.5, 0.5], ["Fe", "4c", 0.25, 0.25, 0.25], ["Am", "4d", 0.75, 0.75, 0.75], ["O", "24g", 0.0061, 0.25, 0.25]], "relaxed_in": "r²SCAN+U (U = 2.5 eV on Fe)", "starting_structure": "a guess, made by putting other elements into another crystal's structure, with its cell estimated from like compounds, by learned potentials and a fit to DFT's volumes"}, "values": {"band_gap_eV": 1.63, "gap_type": "indirect", "valence_top_at": "X", "conduction_bottom_at": "L", "least_direct_gap_eV": 1.87, "least_direct_gap_at": "X", "band_gap_with_spin_orbit_eV": null, "sizes_of_the_largest_moments_within_atomic_spheres_μB": {"Fe": 3.82, "Am": 3.6, "O": 0.1}}, "ground_state": {"method": "r²SCAN+U", "program": "our DFT code", "energy_above_hull_meV_per_atom": 136, "band_gap_eV": 0.35, "band_gap_with_spin_orbit_eV": 0.29, "magnetic_order": "ferromagnetic"}, "notes_on_the_results": {"notes": ["Both edges belong to the majority spin.", "HSE06 with spin–orbit coupling isn't set up here for magnets. The change that the coupling makes in r²SCAN+U would leave a gap of 1.57 eV, but what it does to this partly filled shell there needn't hold in HSE06.", "The remaining notes are on the crystal's structure and ground state.", "A distortion to a lower symmetry strains the crystal by up to 0.7% and shifts atoms by up to 0.04 Å, which is averaged out in the structure that is given.", "A run with spin–orbit coupling can settle in several states, so it was started both afresh and from the saved density of a run without the coupling. The start from the density gives the values with the coupling, since it ended 40 meV per Am atom below the fresh start, which had a gap of 0.19 eV. These starts can't rule out a still lower state. Each run that read the density was on our DFT code, and its time includes a repeat of the run that saved it."]}, "run_times": {"this_property": ["Our DFT code, HSE06 single point with band energies, 2 runs (10 atoms, 75 k-points, bands at 5 k-points, spin-polarised): 1.8 to 2.0 min each on 16 vCPUs (AMD EPYC).", "Our DFT code, PBEsol+U single point, 2 runs (10 atoms, 3×3×3 k-mesh, spin-polarised): 6 to 9 s each on 4 vCPUs (AMD EPYC).", "Our DFT code, PBEsol+U search for the lowest filling of the orbitals (10 atoms, 3×3×3 k-mesh, spin-polarised, light settings): 2.1 min on 4 vCPUs (AMD EPYC).", "Together these used 70 vCPU-minutes."]}}